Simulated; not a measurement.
{"formula": "Al2TiCl8", "space_group": "C2/c", "property": "band gap", "method": {"name": "HSE06, without phonons or spin–orbit coupling", "program": "dft", "known_error": "In our tests on 44 magnetic insulators of 3d metals, HSE06 missed the measured gap, mostly an edge of absorption, by 0.7 eV on average, and was usually too wide."}, "notes": ["Excitations within a partly filled d shell can absorb light far below this gap.", "Coordinates of k are in the reciprocal axes of the conventional cell.", "The remaining notes are on the crystal's structure and ground state.", "r²SCAN+U+rVV10 can choose the wrong magnetic order, or give one to a crystal that really has none."], "values": {"band_gap_eV": 3.07, "gap_type": "indirect", "valence_top_at": "zone-boundary point k = (0.5, 0.5, −0.5)", "conduction_bottom_at": "Γ", "least_direct_gap_eV": 3.12, "least_direct_gap_at": "Γ", "sizes_of_the_largest_moments_within_atomic_spheres_μB": {"Ti": 1.57}}, "structure": {"cell": {"a": 17.004, "b": 7.495, "c": 11.8, "beta": 131.48}, "sites": [["Al", "8f", 0.0924, 0.2427, 0.0364], ["Ti", "4e", 0, 0.4875, 0.25], ["Cl", "8f", 0.0663, 0.2611, 0.6825], ["Cl", "8f", 0.0893, 0.2418, 0.2176], ["Cl", "8f", 0.1592, 0.4891, 0.0347], ["Cl", "8f", 0.1697, 0.0133, 0.0525]], "relaxed_in": "r²SCAN+U+rVV10 (U = 1.4 eV on Ti)", "starting_structure": "a measured one from the Crystallography Open Database"}, "ground_state": {"method": "r²SCAN+U+rVV10", "program": "dft", "energy_above_hull_meV_per_atom": 21, "band_gap_eV": 2.39, "magnetic_order": "antiferromagnetic"}, "run_times": {"this_property": ["HSE06 single point with band energies (22 atoms, 18 k-points, bands at 5 k-points, spin-polarised): 93 s on 32 vCPUs (AMD EPYC)."]}}